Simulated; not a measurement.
{"formula": "Ti4InPN2", "space_group": "P-6m2", "property": "Bader charges", "method": {"name": "r²SCAN, with Bader's analysis of the density", "program": "our DFT code", "known_error": "In our tests on over 100 crystals, our DFT code's and VASP's mean charges of an element differed by 0.01 e in the median, and by about 0.3 e at most, in perchlorates, where our DFT code's match a calculation with all the electrons."}, "notes": ["Sites are numbered by element in the order of the structure's list, and are given only where an element's atoms differ by 0.05 e or more.", "A Bader charge is not an oxidation state: in a salt it's usually smaller, and in an alloy it also counts how the atoms share the space.", "Our own script averages the atoms' charges, and gives any maximum of the density on a bond between two like atoms of a non-metal or metalloid to those atoms.", "Electrons between the atoms, as in an electride, count as an atom's unless the density has a maximum there."], "values": {"mean_charges_e": {"Ti": 1.52, "In": -0.87, "P": -1.38, "N": -1.91}, "charges_of_unlike_sites_e": {"Ti1": 1.59, "Ti2": 1.44}, "mean_basin_volumes_Å3": {"Ti": 9.5, "In": 25.2, "P": 18.7, "N": 12.0}}, "structure": {"cell": {"a": 3.113, "c": 12.626}, "sites": [["Ti", "2g", 0, 0, 0.3655], ["Ti", "2h", "1/3", "2/3", 0.1886], ["In", "1a", 0, 0, 0], ["P", "1d", "1/3", "2/3", 0.5], ["N", "2i", "2/3", "1/3", 0.2728]], "relaxed_in": "r²SCAN", "starting_structure": "a calculated one from the Open Quantum Materials Database"}, "ground_state": {"method": "r²SCAN", "program": "our DFT code", "energy_above_hull_meV_per_atom": 60, "magnetic_order": "none"}, "run_times": {"this_property": ["Our DFT code, r²SCAN single point with Bader charges (8 atoms, 1,024 k-points): 20 s on 4 vCPUs (Intel Xeon)."]}}